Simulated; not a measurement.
{"formula": "MgTi2O5", "space_group": "Cmcm", "property": "relaxed structure and ground state", "method": {"name": "revPBE", "program": "dft", "in_general": "The crystal is relaxed with density functional theory in a plane-wave PAW code, using revPBE, a GGA functional, with spin. DFT starts from a learned potential's guess (PET-MAD or PET-OMat) where that lies near the starting structure, and from the starting structure too where the guess goes far. A few collinear magnetic orders are tried wherever a moment survives, and the relaxation keeps the starting symmetry unless such an order lowers it. All this is at 0 K, for perfectly ordered crystals, without zero-point energy, spin–orbit coupling, a Hubbard U or long-range dispersion forces.", "caveats": ["Real samples have Mg and Ti partly exchanged. This is the fully ordered structure."]}, "values": {"volume_Å3_per_atom": 11.87, "density_g_per_cm3": 3.5, "formation_energy_eV_per_atom": -2.848, "band_gap_eV": 2.81, "least_direct_gap_eV": 2.85, "magnetic_order": "none"}, "structure": {"cell": {"a": 3.766, "b": 9.881, "c": 10.208}, "sites": [["Mg", "4c", 0, 0.1958, 0.25], ["Ti", "8f", 0, 0.1317, 0.5678], ["O", "4c", 0, 0.785, 0.25], ["O", "8f", 0, 0.0458, 0.1124], ["O", "8f", 0, 0.3143, 0.0624]], "relaxed_in": "revPBE", "starting_structure": "a calculated one from the Materials Project", "before_relaxation": {"space_group": "Cmcm", "cell": {"a": 3.741, "b": 9.735, "c": 10.001}, "sites": [["Mg", "4c", 0, 0.1964, 0.25], ["Ti", "8f", 0, 0.1333, 0.5667], ["O", "4c", 0, 0.7832, 0.25], ["O", "8f", 0, 0.0469, 0.1132], ["O", "8f", 0, 0.3134, 0.0621]]}}, "notes_on_the_results": {"notes": ["Relaxed MgTi₂O₅: space group Cmcm, 16 atoms in the primitive cell, 11.87 Å³ per atom, 3.50 g/cm³", "Neighbours: Mg has 6 O (2 at 2.04, 2 at 2.08 and 2 at 2.25 Å). Ti has 6 O at 1.81 to 2.24 Å [TiO₆ octahedron, uneven bonds, angles 76 to 106°]. O1 has 2 Ti at 2.03 Å and 2 Mg at 2.08 Å. O2 has 2 Ti at 1.81 and 2.03 Å and 1 Mg at 2.04 Å. O3 has 3 Ti (2 at 1.96 and 1 at 2.24 Å, the nearest two 148° apart) and 1 Mg at 2.25 Å. The shortest Ti–Ti distance is 2.95 Å, Mg–Ti 3.15 Å and Mg–Mg 3.77 Å.", "Formation energy: −2.848 eV per atom, from hcp Mg (space group P6_3/mmc), hcp Ti (space group P6_3/mmc) and O₂ molecules.", "Magnetism: no moments survive from a start with parallel spins.", "Band gap (revPBE): 2.81 eV, indirect, from a point near k = (0.31, 0.06, 0.06) to the zone-boundary point k = (0, 1, 0). The least direct gap is 2.85 eV, at Γ. Here k is in the reciprocal axes of the conventional cell."]}, "run_times": {"this_calculation": ["revPBE single point, 2 runs (16 atoms): 19 s (192 k-points) and 29 s (48 k-points, spin-polarised) on 4 vCPUs (Intel Xeon).", "revPBE relaxation (16 atoms, 48 k-points, 8 steps): 27 s on 4 vCPUs (Intel Xeon).", "revPBE single point with band energies, 2 runs (16 atoms, 48 k-points): 26 s (bands at 21 k-points) and 30 s (bands at 85 k-points) on 4 vCPUs (Intel Xeon).", "Together these used 8.7 vCPU-minutes."]}}